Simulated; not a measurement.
{"formula": "KPdSb2", "space_group": "R3m", "property": "optical response and colour of a metal", "method": {"name": "r²SCAN+rVV10", "program": "dft", "known_error": "In our tests on 21 metals, its reflectance near 633 nm missed the measured one by 4 percentage points in the median, but by 19 to 28 in copper, TiN and AuAl₂, and in an earlier test by 38 in VN."}, "notes": ["The spectrum is that of independent particles, without local fields or spin–orbit coupling. The free electrons' damping isn't calculated, but taken as 0.1 eV. The transitions between bands are smeared by 0.1 eV, and their lifetimes, which would smooth peaks and dips, are left out.", "A reflectance is a flat surface's at normal incidence, and the colour is that of its mirror reflection in daylight. They and ε are means over polarisations. The film is free-standing and has that mean ε, and the sunlight is AM1.5G. The sphere is far smaller than the wavelength, and a value for a range is a mean over photon energy.", "The lowest plasmon is taken as the first energy at which ε₁ rises through zero with an ε₂ under 2, or under 5 if that zero is sharp. The strongest peak of energy loss can lie far higher. Over 8 eV ε₁ often grazes zero, so the plasmon can be many eV wide, and another zero could have counted. Its energy hasn't been tested against measurement."], "structure": {"cell": {"a": 4.252, "c": 21.926}, "sites": [["K", "3a", 0, 0, 0], ["Pd", "3a", 0, 0, 0.1707], ["Sb", "3a", 0, 0, 0.554], ["Sb", "3a", 0, 0, 0.7854]], "relaxed_in": "r²SCAN+rVV10", "starting_structure": "a calculated one from the Alexandria database"}, "values": {"unscreened_plasma_energy_of_free_electrons_eV": 3.56, "least_unscreened_plasma_energy_over_polarisations_eV": 1.26, "polarisation_of_plasmon_and_onset": "across c", "lowest_plasmon_eV": 12.45, "interband_onset_eV": null, "reflectance_percent": {"450 nm": 43, "550 nm": 48, "633 nm": 45, "650 nm": 45}, "permittivity_at_633_nm": {"ε1": 2.9, "ε2": 15}, "interband_ε2": {"0.5 eV": 16, "0.75 eV": 11, "1 eV": 8.8, "1.25 eV": 13, "1.5 eV": 15, "2 eV": 15, "3 eV": 9.8, "5 eV": 5.6}, "colour_CIELAB": {"L*": 74, "a*": -3, "b*": 4, "C*": 5}, "sunlight_absorbed_by_an_opaque_piece_percent": 53, "daylight_through_a_10_nm_film_percent": 34, "width_of_hyperbolic_range_eV": 0.1, "absorption_of_a_small_sphere_in_water_um2_per_um3": {"400 to 700 nm": 19, "700 to 1350 nm": 6.3}, "mean_interband_ε2_from_800_to_2500_nm": 12}, "ground_state": {"method": "r²SCAN+rVV10", "program": "dft", "energy_above_hull_meV_per_atom": 51, "magnetic_order": "none"}, "notes_on_the_results": {"notes": ["The free electrons' plasma energy is 3.56 eV (4.3 across c and 1.3 along c). The plasmon is given for light polarised across c, where the crystal conducts best. That polarisation's ε₁ first rises through zero at 1.03 eV, but with an ε₂ of 13 that is too damped to count as a plasmon. The lowest zero that is sharp, or has little loss, is the plasmon at 12.45 eV.", "Up to 8 eV, the mean ε₂ of the transitions between bands has local peaks of 15 at 1.5 eV and 6.5 at 5.7 eV. For light polarised across c, the ε₂ of the transitions between bands is already over 1 at 0.3 eV, the lowest energy that is looked at, so no onset is given. A clear window, in which it stays under 1 just above the plasmon, is looked for only where the plasmon lies under 5 eV.", "At 633 nm, by axis, ε is 0.83 + 17i across c and 7.1 + 9.4i along c. Depending on the polarisation, it reflects 50% across c and 35% along c, a contrast of 15 points.", "Between 0.5 and 5 eV, a small sphere of it in water absorbs with its most prominent peak at 4.12 eV, where its cross-section for each volume is 73 μm² per μm³ and ε is −1.9 + 4.4i for the polarisation that absorbs most. The sphere's plasmon needs ε₁ near −3.5 and a small ε₂.", "From 0.72 eV to 0.82 eV the crystal is hyperbolic: ε₁ is negative for one polarisation and positive for another, and in both larger in size than ε₂. The loss matters least at 0.76 eV, where ε is −20 + 18i across c and 7.0 + 5.8i along c. Its lower end is set by the positive ε₁, and just beyond it ε is 6.7 + 6.9i along c. Its upper end is set by the negative ε₁, and just beyond it ε is −14 + 14i across c."]}, "run_times": {"this_property": ["r²SCAN+rVV10 single point with independent-particle optics (4 atoms, 500 k-points, 66 bands, k·p interpolation between the k-points): 23 s on 4 vCPUs (AMD EPYC)."]}}